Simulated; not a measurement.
{"formula": "Li2Pd2Cd2InSn", "space_group": "P-4m2", "property": "plasma frequency and Fermi velocity", "method": {"name": "r²SCAN", "program": "The DFT code and BoltzTraP2 26.3.1", "known_error": "In our tests on 28 metals, its plasma frequencies missed the measured ones by 13% in the median and were mostly too high, most of all in the magnets Fe and FeSn, at 1.7 and 2.6 times the measured."}, "notes": ["BoltzTraP2 interpolated the bands from 904 irreducible k-points. The sums over the Fermi surface are at 300 K, without spin–orbit coupling. The plasma frequency is Drude's, unscreened. All electrons are taken to have one mean free path λ, which isn't calculated. Correlations that make electrons heavier are left out."], "structure": {"cell": {"a": 4.623, "c": 6.482}, "sites": [["Li", "2g", 0, 0.5, 0.2494], ["Pd", "2g", 0, 0.5, 0.7463], ["Cd", "1a", 0, 0, 0], ["Cd", "1c", 0.5, 0.5, 0.5], ["In", "1b", 0.5, 0.5, 0], ["Sn", "1d", 0, 0, 0.5]], "relaxed_in": "r²SCAN", "starting_structure": "a calculated one from the Open Quantum Materials Database"}, "values": {"plasma_frequency_eV": 6.75, "rms_fermi_velocity_1e5_m_per_s": 10.8, "resistivity_times_mean_free_path_1e-16_ohm_m2": 11.8, "lowest_plasma_frequency_eV": 6.28, "highest_plasma_frequency_eV": 6.97, "resistivity_times_mean_free_path_along_best_axis_1e-16_ohm_m2": 11.1, "resistivity_times_mean_free_path_along_worst_axis_1e-16_ohm_m2": 13.7}, "ground_state": {"method": "r²SCAN", "program": "dft", "energy_above_hull_meV_per_atom": 0, "magnetic_order": "none"}, "notes_on_the_results": {"notes": ["The plasma frequency is 6.97 eV in the ab plane and 6.28 along c, with a root mean square of 6.75. On their own k-mesh, these sums have 0.26 states per eV and atom at the Fermi level.", "The resistivity times λ is 11.1 × 10⁻¹⁶ Ω m² in the ab plane and 13.7 along c, with a harmonic mean of 11.8."]}, "run_times": {"this_property": ["r²SCAN single point with band energies, 2 runs (8 atoms, 300 k-points): 26 s (bands at 60 k-points) and 28 s (bands at 144 k-points) on 4 vCPUs (Intel Xeon).", "r²SCAN single point with band energies, 5 runs (8 atoms, 300 k-points): from 15 s (bands at 356 k-points) to 44 s (bands at 320 k-points) on 16 vCPUs (Intel Xeon), summing to 2.3 min.", "BoltzTraP2, band interpolation and Boltzmann transport, 4 runs (8 atoms): from 9 s (4 bands, 60 irreducible k-points) to 19 s (7 bands, 904 irreducible k-points) on 4 vCPUs (Intel Xeon), summing to 57 s.", "Together these used 44 vCPU-minutes."]}}